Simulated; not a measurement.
{"formula": "Mn5Ti(PO4)6", "space_group": "P1", "property": "refractive index and optical absorption", "method": {"name": "r²SCAN+U by independent particles, moved to HSE06's gap, without excitons, local fields, phonons or spin–orbit coupling", "program": "dft", "known_error": "We have no test on magnets, and in our tests on 54 other crystals with direct gaps over 1.2 eV, it missed the refractive index measured below the gap by 3% on average."}, "notes": ["The onsets share the error of HSE06's gap. In our tests on 44 magnetic insulators of 3d metals, HSE06 missed the measured gap, mostly an edge of absorption, by 0.7 eV on average, and was usually too wide.", "Coordinates of k are in the reciprocal axes of the conventional cell.", "The remaining notes are on the crystal's structure and ground state.", "In our tests on oxides of divalent Mn or Ni, the gap in r²SCAN with a U was mostly too narrow, by up to 1.8 eV.", "r²SCAN+U can choose the wrong magnetic order, or give one to a crystal that really has none."], "caution": "Some of these results are doubtful; see the notes after them.", "structure": {"cell": {"a": 8.374, "b": 8.447, "c": 8.545, "alpha": 119.58, "beta": 118.69, "gamma": 90.01}, "sites": [["Mn", "1a", 0, 0, 0], ["Mn", "1a", 0.0651, 0.3502, 0.7042], ["Mn", "1a", 0.4963, 0.4972, 0.9917], ["Mn", "1a", 0.5658, 0.8535, 0.71], ["Mn", "1a", 0.6354, 0.2072, 0.4119], ["Ti", "1a", 0.1315, 0.7124, 0.4178], ["P", "1a", 0.3165, 0.8085, 0.9113], ["P", "1a", 0.3196, 0.3932, 0.2058], ["P", "1a", 0.3239, 0.1117, 0.5079], ["P", "1a", 0.7982, 0.8878, 0.484], ["P", "1a", 0.8127, 0.3113, 0.2011], ["P", "1a", 0.8241, 0.61, 0.9241], ["O", "1a", 0.1311, 0.8428, 0.8913], ["O", "1a", 0.1372, 0.2325, 0.0781], ["O", "1a", 0.1423, 0.0651, 0.3066], ["O", "1a", 0.3049, 0.6119, 0.8886], ["O", "1a", 0.3116, 0.41, 0.0284], ["O", "1a", 0.3153, 0.2789, 0.697], ["O", "1a", 0.3174, 0.7733, 0.7148], ["O", "1a", 0.3223, 0.5895, 0.3699], ["O", "1a", 0.3306, 0.9446, 0.5398], ["O", "1a", 0.497, 0.9642, 0.1096], ["O", "1a", 0.5015, 0.3632, 0.3381], ["O", "1a", 0.5081, 0.1626, 0.526], ["O", "1a", 0.626, 0.7278, 0.2631], ["O", "1a", 0.6308, 0.3492, 0.0782], ["O", "1a", 0.6345, 0.5439, 0.8929], ["O", "1a", 0.7736, 0.9053, 0.6559], ["O", "1a", 0.8038, 0.1175, 0.0287], ["O", "1a", 0.8069, 0.7762, 0.8929], ["O", "1a", 0.823, 0.0823, 0.5079], ["O", "1a", 0.8288, 0.3031, 0.3843], ["O", "1a", 0.8575, 0.4517, 0.7637], ["O", "1a", 0.9865, 0.8461, 0.5162], ["O", "1a", 0.9922, 0.4701, 0.3128], ["O", "1a", 0.9941, 0.6831, 0.1522]], "relaxed_in": "r²SCAN+U (U = 1.7 eV on Mn and 1.4 eV on Ti)", "starting_structure": "a calculated one from the Materials Project"}, "values": {"refractive_index_at_long_wavelengths": 1.94, "electronic_permittivity": 3.75, "refractive_index_at_589_nm": 2.4, "refractive_index_at_589_nm_by_polarisation": {"at 11° from b": 2.14, "at 11° from a": 2.26, "nearly perpendicular to the ab plane": 2.76}, "birefringence_at_long_wavelengths": 0.067, "birefringence_at_589_nm": 0.621, "abbe_number": null, "onset_of_direct_absorption_at_1_per_μm_eV": 2.06, "onset_above_band_gap_eV": 0.15, "onset_of_direct_absorption_at_10_per_μm_eV": 2.27, "direct_absorption_at_589_nm_per_μm": 3.7, "efficiency_of_an_ideal_solar_cell_0.5_μm_thick_by_direct_absorption_percent": 20.2}, "ground_state": {"method": "r²SCAN+U", "program": "dft", "energy_above_hull_meV_per_atom": 37, "magnetic_order": "ferrimagnetic", "kind_of_order_is_decided_in_this_method": false}, "notes_on_the_results": {"notes": ["Every transition is moved up by 1.16 eV, which makes the least direct gap 1.99 eV, as in HSE06. The band gap in HSE06 is 1.91 eV, and without phonons nothing is absorbed between the two.", "The transition across r²SCAN+U's least direct gap, at the zone-boundary point k = (0, 0, 0.5), is weak: its Kane energy 2|p|²/m is 0.02 eV, as a mean over polarisations. No transition at that point up to 3.0 eV higher has a mean Kane energy of 1 eV.", "The polarisations' onsets lie close together: their spread, from where one reaches 1 per μm to where all do, is 0.06 eV.", "Up to 9 eV, the mean ε₂, smoothed by 0.1 eV, has peaks of 1.9 at 2.4 eV, 2.3 at 5.8 eV and 2.1 at 6.3 eV.", "Light of 589 nm lies above the direct gap, so the index there is the real part of a complex one, which we haven't tested and which can change fast with the wavelength. The mean index doesn't rise from 656 nm to 486, where it is 2.14 and 2.01, so it has no Abbe number.", "Sunlight (AM1.5G) offers 16.6 mA/cm² above the band gap of 1.91 eV, of which a film 500 nm thick on a mirror, with no reflection at its front, absorbs 13.6 by direct transitions. With only the radiative loss of a perfect absorber with that gap, a film's efficiency would be 20.2%. That is as uncertain as the absorption near the edge.", "The shift exceeds the gap that it corrects, so the strength of the absorption near the edge is uncertain. Where that absorption is strong, the index is uncertain too, even at long wavelengths. In a magnet one shift for all transitions is crude, and those within an ion's own shell, which colour many such crystals, are missing.", "The remaining notes are on the crystal's structure and ground state.", "The magnetic order is undecided, since the lowest states are too close to rank with confidence."]}, "run_times": {"this_property": ["HSE06 single point with band energies (36 atoms, 3×3×3 k-mesh, bands at 9 k-points, spin-polarised): 1.9 min on 32 vCPUs (AMD EPYC).", "r²SCAN+U single point with independent-particle optics (36 atoms, 144 k-points, 36-point k-mesh for the optics, 266 bands, k·p interpolation between the k-points, spin-polarised): 5.2 min on 16 vCPUs (AMD EPYC).", "r²SCAN+U single point with independent-particle optics (36 atoms, 144 k-points, 1 k-point for the optics, 75 empty bands, spin-polarised): 6.3 min on 16 vCPUs (AMD EPYC).", "Together these used 4.1 vCPU-hours."]}}